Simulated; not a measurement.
{"formula": "Tm", "space_group": "P6_3/mmc", "property": "relaxed structure and ground state", "method": {"name": "OFR2", "program": "VASP 6.6.1", "in_general": "The crystal is relaxed with density functional theory in VASP, a plane-wave PAW code, using OFR2, a meta-GGA functional that takes the density's Laplacian in place of the orbitals' kinetic energy, with spin. DFT starts from a learned potential's guess (PET-MAD or PET-OMat) where that lies near the starting structure, and from the starting structure too where the guess goes far. A few collinear magnetic orders are tried wherever a moment survives, and the relaxation keeps the starting symmetry unless such an order lowers it. All this is at 0 K, for perfectly ordered crystals, without zero-point energy, spin–orbit coupling, a Hubbard U or long-range dispersion forces. VASP gives the energies, forces and stresses, and our own optimiser moves the atoms and the cell, with the stress corrected for the finite cutoff. In our tests 14 of 17 magnets with up to four atoms gave a result, for 4 to 38 core-hours each, and most larger ones hadn't after three hours on 16 CPUs. Its stress missed its energy's slope by enough to move the volumes of elemental H, Mn and Fe by 4 to 5%, and its forces on Zr were noisy by up to 0.08 eV/Å. Two elements that it doesn't take here converged in it to energies that seem too low by over 0.1 eV per atom, and a compound could do the same.", "caveats": ["Holding 4f in the core can leave false steps in formation energy against La and Lu, which keep it in the valence. We haven't measured them in OFR2. A frozen 4f shell overstates the lanthanides' contraction. In our r²SCAN tests against measured cells, insulators' volumes were typically 2% too large with Pr or Nd and 1 to 2% too small with Dy to Tm, against 0.5% too large with Y, La or Lu.", "Our PAW files hold the 4f electrons of Tm in the core, as those of a trivalent ion, so its 4f moments and levels are left out unless a method treats that shell by name."]}, "notes": ["Tm is calculated as trivalent, with its 4f electrons held in the core, so their moment and levels are left out.", "Holding 4f in the core can leave false steps in formation energy against La and Lu, which keep it in the valence. We haven't measured them in OFR2. A frozen 4f shell overstates the lanthanides' contraction. In our r²SCAN tests against measured cells, insulators' volumes were typically 2% too large with Pr or Nd and 1 to 2% too small with Dy to Tm, against 0.5% too large with Y, La or Lu."], "values": {"volume_Å3_per_atom": 29.39, "density_g_per_cm3": 9.55, "formation_energy_eV_per_atom": 0.0, "band_gap_eV": 0.0, "magnetic_order_without_4f_moments": "none"}, "structure": {"cell": {"a": 3.525, "c": 5.461}, "sites": [["Tm", "2c", "1/3", "2/3", 0.25]], "relaxed_in": "OFR2", "starting_structure": "a measured one from the Crystallography Open Database", "before_relaxation": {"space_group": "P6_3/mmc", "cell": {"a": 3.543, "c": 5.571}, "sites": [["Tm", "2c", "1/3", "2/3", 0.25]]}}, "measured": ["Measured at an unlisted temperature: a = 3.543 Å and c = 5.571 Å (Harris and Raynor, Journal of the Less-Common Metals 17, 336, 1969; COD 1540058). The relaxed volume is 3.0% smaller."], "notes_on_the_results": {"notes": ["Relaxed Tm: space group P6_3/mmc, 2 atoms in the primitive cell, 29.39 Å³ per atom, 9.55 g/cm³", "Neighbours: Tm has 12 Tm (6 at 3.41 and 6 at 3.53 Å) [anticuboctahedron].", "Formation energy: 0.000 eV per atom, from hcp Tm (space group P6_3/mmc).", "Magnetism: no moments. No lower state came from starting with parallel or opposed spins. Tm's 4f moment is left out, since its 4f electrons are held in the core.", "Band gap (OFR2): none, so it is a metal. The density of states at the Fermi level, averaged over about 0.1 eV, is 1.65 per eV per atom."]}, "run_times": {"this_calculation": ["VASP, OFR2 single point, 7 runs (light settings): from 22 s (2 atoms, 1,008 k-points) to 13 min (2 atoms, 847 k-points, spin-polarised) on 4 vCPUs (AMD EPYC), summing to 35 min.", "The learned potential PET-OMat, finite-difference Hessian to precondition DFT's relaxation, 2 runs (2 atoms): 12 s each on 4 vCPUs (AMD EPYC).", "VASP, OFR2 relaxation (2 atoms, 968 k-points, 2 steps): 65 s on 4 vCPUs (AMD EPYC).", "VASP, OFR2 relaxation (2 atoms, 2,250 k-points, 3 steps): 56 s on 16 vCPUs (AMD EPYC).", "VASP, OFR2 single point with band energies (2 atoms, 847 k-points, bands at 174 k-points): 74 s on 4 vCPUs (AMD EPYC).", "Together these used 2.8 vCPU-hours."]}}